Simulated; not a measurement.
{"series": "The size of Re on a site in metals", "what_changes": "the host", "about": "These values are gathered from the members' own records, and the series may have further members that aren't given here. A pair of members is compared in the methods that have both. The methods disagree on it if two put it in opposite orders, each by more than any stated margin, and it's otherwise too close to tell if one is within that margin. Signs are counted likewise. A percentage is null where the mean size is within the margin. Agreement between methods doesn't show that they're right.", "quantities": [{"quantity": "the relaxation volume, in Å³", "methods_and_checks": ["Plane-wave PAW DFT, from supercells' stresses, with each method on its own lattice. On about 4×4×4 k-points the main method (PBEsol, or RPBE in Fe, Co and Ni) missed 63 measured volumes of solutes and vacancies in elemental metals by just over 25% of their mean size on average, with every clear sign right, which narrowly fails a mark that was set beforehand. It was worst in iron and for both vacancies that were checked, whose contractions came out about twice the measured ones. No compound was checked. The series' departures from straight lines depend on the k-mesh, and are unsure."], "members": [{"member": "bcc Fe", "RPBE": 5.7, "PBEsol": 5.2}, {"member": "bcc Mo", "PBEsol": -0.8, "r²SCAN": -0.9, "RPBE": -0.9}, {"member": "bcc Nb", "PBEsol": -3.9, "r²SCAN": -4.3, "RPBE": -4.5}, {"member": "bcc Ta", "PBEsol": -4.0, "r²SCAN": -4.2, "RPBE": -4.5}, {"member": "bcc W", "PBEsol": -1.1, "r²SCAN": -1.1, "RPBE": -1.1}, {"member": "fcc Ag", "note": "In this host even 6×6×6 k-points leave a solute's relaxation volume somewhat uncertain.", "RPBE": -4.4}, {"member": "fcc Al", "PBEsol": -8.8, "r²SCAN": -6.4, "RPBE": -9.3}, {"member": "fcc Au", "PBEsol": -2.1, "r²SCAN": -1.5, "RPBE": -2.7}, {"member": "fcc Co", "RPBE": 4.0}, {"member": "fcc Cu", "PBEsol": 4.4, "r²SCAN": 4.5, "RPBE": 3.6}, {"member": "fcc Ir", "PBEsol": 0.3, "r²SCAN": 0.3, "RPBE": 0.2}, {"member": "fcc Ni", "RPBE": 3.9, "PBEsol": 3.8}, {"member": "fcc Pt", "PBEsol": -0.9, "RPBE": -1.4}, {"member": "fcc Rh", "PBEsol": 0.9, "r²SCAN": 0.8, "RPBE": 0.5}, {"member": "hcp Co", "RPBE": 2.8, "PBEsol": 2.2}, {"member": "hcp Ru", "PBEsol": 1.2, "r²SCAN": 1.1, "RPBE": 1.0}, {"member": "hcp Ti", "PBEsol": -3.8, "r²SCAN": -4.2, "RPBE": -4.3}]}]}